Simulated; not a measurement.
{"formula": "Ca3Ti2O7", "space_group": "I4/mmm", "property": "Seebeck coefficient against doping and temperature", "of": {"carriers": "holes"}, "method": {"name": "Boltzmann equation at a constant relaxation time, on HSE06's bands with spin–orbit coupling, as our own script fitted them to its levels and r²SCAN's", "program": "The DFT code and BoltzTraP2 26.3.1", "known_error": "In our only tests with gaps over 1 eV in r²SCAN, on three oxides and TiCoSb, whose gaps reach 2.2 eV, it fell short of all 14 measured coefficients, typically by a third. Our checks add no k-points between the lines that a note describes, so a value can occasionally be off by several times what they show, above all where many bands cross near an edge, as in a supercell."}, "notes": ["Each mass is that of one parabolic band with as many holes and the same conductivity or Seebeck coefficient.", "The values without an axis are for grains of all orientations side by side.", "While one sign of carrier conducts, the coefficient depends on how the relaxation time changes with energy, and not on its length. The second set of values has scattering in proportion to the density of states, which in doped crystals missed measurements by more, nearly always falling short, and sometimes had the wrong sign.", "Doping only moves the Fermi level in the static crystal's bands, which is crude at 10²¹ per cm³. Phonon drag and polarons are left out, and whether the crystal can be so doped or so heated isn't calculated.", "The remaining notes are on the crystal's structure and ground state.", "The gap in r²SCAN is typically 20 to 30% too narrow, by our tests."], "caution": "Some of these results are doubtful; see the notes after them.", "values": {"net_doping_per_cm3": [1e+18, 1e+19, 1e+20, 1e+21], "seebeck_coefficient_microvolt_per_K": {"300 K": [605, 408, 215, 69], "600 K": [711, 513, 318, 154], "900 K": [785, 587, 390, 210]}, "seebeck_coefficient_with_scattering_by_density_of_states_microvolt_per_K": {"300 K": [554, 356, 165, 1], "600 K": [640, 442, 246, 75], "900 K": [708, 509, 313, 136]}, "seebeck_coefficient_by_axis_microvolt_per_K": {"a": {"300 K": [609, 412, 221, 87], "600 K": [730, 532, 338, 176], "900 K": [810, 611, 415, 234]}, "c": {"300 K": [602, 404, 210, 49], "600 K": [690, 492, 296, 125], "900 K": [751, 553, 356, 172]}}, "conductivity_over_relaxation_time_1e18_per_ohm_m_s": {"300 K": [0.019, 0.19, 1.9, 12], "600 K": [0.013, 0.13, 1.3, 10], "900 K": [0.01, 0.1, 1.0, 9.1]}, "conductivity_over_relaxation_time_by_axis_1e18_per_ohm_m_s": {"a": {"300 K": [0.014, 0.14, 1.3, 9.8], "600 K": [0.01, 0.1, 1.0, 8.8], "900 K": [0.0091, 0.09, 0.9, 8.4]}, "c": {"300 K": [0.03, 0.3, 2.9, 17], "600 K": [0.019, 0.19, 1.9, 13], "900 K": [0.013, 0.13, 1.3, 11]}}, "fermi_level_below_the_valence_band_top_eV": {"300 K": [-0.12, -0.06, 0.01, 0.11], "600 K": [-0.31, -0.19, -0.07, 0.08], "900 K": [-0.52, -0.34, -0.16, 0.03]}, "conductivity_mass_in_electron_masses": {"300 K": [1.5, 1.5, 1.5, 2.3], "600 K": [2.1, 2.1, 2.2, 2.7], "900 K": [2.7, 2.7, 2.7, 3.1]}, "seebeck_mass_in_electron_masses": {"300 K": [2.4, 2.4, 2.4, 2.4], "600 K": [2.7, 2.7, 2.7, 3.2], "900 K": [3.2, 3.2, 3.2, 3.5]}, "highest_power_factor_over_relaxation_time_1e10_W_per_m_K2_s": {"300 K": 9.3, "600 K": 24, "900 K": 40}, "doping_at_that_power_factor_per_cm3": {"300 K": 2e+20, "600 K": 1e+21, "900 K": 1e+21}, "seebeck_coefficient_at_that_power_factor_microvolt_per_K": {"300 K": 164, "600 K": 154, "900 K": 210}, "gap_of_these_bands_eV": 3.39}, "structure": {"cell": {"a": 3.842, "c": 19.48}, "sites": [["Ca", "2a", 0, 0, 0], ["Ca", "4e", 0, 0, 0.1851], ["Ti", "4e", 0, 0, 0.3993], ["O", "2b", 0, 0, 0.5], ["O", "4e", 0, 0, 0.3003], ["O", "8g", 0, 0.5, 0.0987]], "relaxed_in": "r²SCAN", "starting_structure": "a guess, made by putting other elements into another crystal's structure, and relaxing or resizing it with learned potentials"}, "ground_state": {"method": "r²SCAN", "program": "dft", "energy_above_hull_meV_per_atom": 47, "magnetic_order": "none"}, "notes_on_the_results": {"notes": ["The bands are r²SCAN's, corrected by a fit to HSE06's own levels at 49 k-points. Near the edges the fit misses a point that is left out of it by about 2 meV, on average.", "The bands have a gap of 3.39 eV, against a gap of 2.30 eV in r²SCAN with spin–orbit coupling.", "Within 0.3 eV of their top, the valence bands have maxima at the zone-boundary point k = (0.5, 0.5, 0) (2 valleys). Here k is in the reciprocal axes of the conventional cell. Valleys with a barrier of under 15 meV between them count as one. Where two bands cross, the interpolation can make the crossing look like a valley.", "The sums count the calculated bands' states within 1.2 eV of the band edges, with BoltzTraP2's limit on the Fermi function's argument (fd._FD_XMAX) set to 60. For the second set, our script finds the mean squared velocity at each energy in bins of 0.005 meV, on up to eight randomly shifted k-meshes.", "BoltzTraP2 interpolated the bands from 495 k-points that symmetry leaves distinct, and misses further points near the edges by about 1 meV. The crystal's lattice planes lie up to 9.7 Å apart, so each k-point near a band edge was put on a line of 16 across the zone, at right angles to those planes. As a check, the sums were repeated with lines of half as many, and with a Fourier series that is smoother from one line to the next, each time with other random shifts. That changes the given tables of Seebeck coefficients and conductivities by 2% or less, with a coefficient's size taken as at least 86 μV/K and at most 500.", "The highest power factor is sought among the dopings of 10¹⁷ to 10²¹ per cm³ that give the coefficient the carriers' own sign, and leave the Fermi level within 0.5 eV of the gap. At 600 and 900 K it is still rising at one of those limits.", "The remaining notes are on the crystal's structure and ground state.", "Another structure of this formula, one from the Materials Project in space group Cmc2_1, lies 36 meV per atom below the crystal."]}, "run_times": {"this_property": ["r²SCAN+SOC single point with band energies, 3 runs (12 atoms, 72 k-points): from 14 s (bands at 60 k-points) to 29 s (bands at 88 k-points) on 16 vCPUs, summing to 62 s.", "r²SCAN+SOC single point with band energies (12 atoms, 72 k-points, bands at 6 k-points): 20 s on 4 vCPUs (Intel Xeon).", "Gaussian-process model of a hybrid's correction to the bands, 3 runs: 1 to 2 s each on 4 vCPUs (AMD EPYC), summing to 5 s.", "HSE06+SOC single point with band energies, 2 runs (12 atoms, 25 k-points, light settings): 71 s (bands at 19 k-points) and 2.5 min (bands at 24 k-points) on 16 vCPUs (Intel Xeon).", "r²SCAN+SOC single point with band energies, 3 runs (12 atoms, 72 k-points): from 46 s (bands at 120 k-points) to 80 s (bands at 119 k-points) on 16 vCPUs (Intel Xeon), summing to 2.9 min.", "BoltzTraP2, band interpolation and Boltzmann transport, 3 runs (12 atoms, 11 bands): from 18 s (267 irreducible k-points) to 23 s (495 irreducible k-points) on 4 vCPUs (AMD EPYC), summing to 62 s.", "BoltzTraP2, band interpolation and search for valleys (12 atoms, 11 bands, 143 irreducible k-points): 3 s on 4 vCPUs (AMD EPYC).", "Together these used 2.1 vCPU-hours."]}}